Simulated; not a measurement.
{"formula": "Ca2Cu3Ga2", "space_group": "C2/m", "property": "electric field gradients and quadrupole couplings", "method": {"name": "r²SCAN", "program": "dft", "known_error": "In our tests on 74 crystals, 83 quadrupole couplings of various elements lay typically 10% from the measured ones, and within 25% four times in five, though small ones can be far off."}, "notes": ["The gradients are for atoms at rest. Vzz is the tensor's principal value of largest size. A coupling is the size of eQVzz/h, for the isotope's tabulated quadrupole moment Q (Stone, IAEA, INDC(NDS)-0833, 2021). A site's number counts its element's sites in the structure's order."], "caution": "Some of these results are doubtful; see the notes after them.", "values": {"sites": {"Ca": {"Vzz_1e21_V_per_m2": 2.38, "asymmetry": 0.94, "isotope": "43Ca", "quadrupole_coupling_size_MHz": 2.35, "highest_NQR_line_MHz": 0.455}, "Cu1": {"Vzz_1e21_V_per_m2": 4.23, "asymmetry": 0.89, "Vzz_axis": "at 78° to its shortest bond (to Ga)", "isotope": "63Cu", "quadrupole_coupling_size_MHz": 22.5, "highest_NQR_line_MHz": 12.6}, "Cu2": {"Vzz_1e21_V_per_m2": 3.65, "asymmetry": 0.31, "Vzz_axis": "at 68° to its shortest bond (to Ga)", "isotope": "63Cu", "quadrupole_coupling_size_MHz": 19.4, "highest_NQR_line_MHz": 9.86}, "Ga": {"Vzz_1e21_V_per_m2": -3.06, "asymmetry": 0.37, "isotope": "69Ga", "quadrupole_coupling_size_MHz": 12.6, "highest_NQR_line_MHz": 6.46}}}, "structure": {"cell": {"a": 10.761, "b": 4.028, "c": 6.909, "beta": 117.77}, "sites": [["Ca", "4i", 0.3662, 0, 0.2432], ["Cu", "2a", 0, 0, 0], ["Cu", "4i", 0.1535, 0, 0.4194], ["Ga", "4i", 0.361, 0, 0.7894]], "relaxed_in": "r²SCAN", "starting_structure": "a calculated one from the Alexandria database"}, "ground_state": {"method": "r²SCAN", "program": "dft", "energy_above_hull_meV_per_atom": 61, "magnetic_order": "none"}, "notes_on_the_results": {"notes": ["By Löwdin's projections, Cu1's d orbitals hold 9.72 electrons, and dxy + dx²−y² − (dxz + dyz)/2 − dz² is −0.07, with z along the axis of Vzz; Cu2's d orbitals hold 9.74 electrons, and dxy + dx²−y² − (dxz + dyz)/2 − dz² is −0.05, with z along the axis of Vzz. These counts move charge from anions to cations, so they compare only between sites with like neighbours, and to about 0.03 electron. A positive imbalance makes Vzz more positive, but uneven p orbitals, which aren't counted, often outweigh it.", "At Ca and Ga, a coarser mesh of k-points may change the gradient by up to a quarter, or by 0.04 × 10²¹ V/m² where it is small.", "Where the asymmetry is near 1, Vzz's sign and axis say little."]}, "run_times": {"this_property": ["r²SCAN single point with electric field gradients, 2 runs (7 atoms): 17 s (1,323 k-points) and 40 s (3,267 k-points) on 16 vCPUs (AMD EPYC).", "r²SCAN single point (7 atoms, 672 k-points): 15 s on 16 vCPUs (AMD EPYC).", "Together these used 19 vCPU-minutes."]}}